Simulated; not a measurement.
{"formula": "MgTiO3", "space_group": "R-3", "property": "vacancy", "of": {"defect": "Ti vacancy", "charge": 0}, "method": {"name": "r²SCAN supercell, relaxed in a fixed cell", "program": "dft", "known_error": "In 25 pure metals the vacancy's energy was 0.3 eV from the measured one on average and up to 1.1 eV off, and five vacancies other than O's in compounds with a gap were 0.2 to 1.1 eV too low; no alloy or metallic compound was checked, and of magnetic compounds only two oxides, whose O vacancies were 0.3 and 0.9 eV too high."}, "notes": ["Those differ slightly, which adds to the error of any difference between the runs, and can by itself fail a check.", "It is in a supercell of 80 atoms that repeats every 10.1 Å.", "In the compound the chemical potential of Ti is at most its element's, and wherever it is lower, the vacancy costs less by as much.", "Only the neutral defect was calculated, though in a crystal with a gap a charged one may cost less.", "The remaining notes are on the crystal's structure and ground state.", "In a wide-gap oxide of Ti, V, Nb, Ta, Mo or W, the gap in r²SCAN is typically 0 to 15% below the measured edge of absorption, by our tests."], "caution": "Some of these results are doubtful; see the notes after them.", "structure": {"cell": {"a": 5.054, "c": 13.879}, "sites": [["Mg", "6c", 0, 0, 0.1454], ["Ti", "6c", 0, 0, 0.356], ["O", "18f", 0.0177, 0.3717, 0.92]], "relaxed_in": "r²SCAN", "starting_structure": "a measured one from the Crystallography Open Database"}, "values": {"formation_energy_with_its_atom_put_in_its_element_eV": 14.1, "element_as": "ω-Ti (space group P6/mmm, lower in r²SCAN than its usual form)", "change_of_net_moment_muB": 0.0}, "ground_state": {"method": "r²SCAN", "program": "dft", "energy_above_hull_meV_per_atom": 0, "magnetic_order": "none"}, "notes_on_the_results": {"notes": ["With no atom moved, it would take 19.17 eV in a run without spin, and perhaps far less with spin.", "Relaxing moves the nearest atoms: 6 O by between 0.95 Å inwards and 0.23 Å outwards. That counts only the distance from the site, and the whole move is up to 1.80 Å. The distances that shorten by 0.4 Å or more, to under 3.6 Å, are 2 O–O from 2.92 to 1.46 Å, 1 O–Ti from 3.62 to 3.06 Å, 1 O–Ti from 4.62 to 3.17 Å, 1 O–Ti from 3.79 to 3.18 Å, 1 Mg–O from 4.60 to 2.97 Å, 1 Mg–O from 4.65 to 3.21 Å and 5 more, which may include new bonds.", "The crystal's gap in r²SCAN is 4.06 eV, and the vacancy leaves 2.0 electrons in it, about 1.2 eV above the valence band. Further filled levels lie up to about 0.1 eV above the valence band.", "A learned potential (PET-OMat) gave DFT its first guess. It also pushed the atoms around this vacancy to look for other minima, and the lowest that it reached in that way led DFT to the form that counts. Such a search can miss a still lower one. Six further starting structures for DFT had a new bond or two between the vacancy's anions. Those gave no clearly lower form. Also relaxed: the same site from a starting structure with bonded anions, 0.58 eV higher (its largest move is O's 1.71 Å, its shortest new contact is O–O at 1.39 Å and its highest filled level lies about 0.8 eV above the valence band); the same site from a starting structure with bonded anions, 1.01 eV higher (its largest move is O's 1.03 Å, its shortest new contact is O–O at 1.33 Å and its highest filled level lies about 0.3 eV above the valence band); the same site from a starting structure with bonded anions, 1.58 eV higher (its largest move is O's 1.56 Å, its shortest new contact is O–O at 1.43 Å and its highest filled level lies about 0.8 eV above the valence band); the same site from the undistorted crystal, 1.75 eV higher; the same site from a starting structure with bonded anions, 2.71 eV higher; the same site from a starting structure with bonded anions, 3.07 eV higher."]}, "run_times": {"this_property": ["The learned potential PET-OMat, relaxations of a supercell with a vacancy (79 atoms, 1 defect position): 42 s on 16 vCPUs (Intel Xeon).", "r²SCAN relaxation in a fixed cell, 11 runs (2×2×2 k-mesh): from 37 s (80 atoms, 5 steps) to 92 s (79 atoms, 17 steps) on 16 vCPUs (AMD EPYC), summing to 11 min.", "r²SCAN single point, 17 runs (79 atoms): from 26 s (2×2×2 k-mesh, spin-polarised) to 69 s (25 k-points) on 16 vCPUs (AMD EPYC), summing to 12 min.", "r²SCAN single point, 3 runs: from 4 s (10 atoms, 200 k-points) to 60 s (79 atoms, 2×2×2 k-mesh) on 4 vCPUs, summing to 70 s.", "r²SCAN single point (79 atoms, 2×2×2 k-mesh, spin-polarised): 99 s on 16 vCPUs (AMD EPYC).", "Together these used 6.9 vCPU-hours.", "Its runs, timed or not, include those on the perfect crystal, but not any shared ones behind its element's energy."]}}